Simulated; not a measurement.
{"formula": "Na4SrSb2", "space_group": "R-3m", "property": "Bader charges", "method": {"name": "r²SCAN+rVV10, with Bader's analysis of the density", "program": "our DFT code", "known_error": "In our tests on over 100 crystals, our DFT code's and VASP's mean charges of an element differed by 0.01 e in the median, and by about 0.3 e at most, in perchlorates, where our DFT code's match a calculation with all the electrons."}, "notes": ["A Bader charge is not an oxidation state: in a salt it's usually smaller, and in an alloy it also counts how the atoms share the space.", "Our own script averages the atoms' charges, and gives any maximum of the density on a bond between two like atoms of a non-metal or metalloid to those atoms.", "The values leave out spin–orbit coupling.", "The remaining notes are on the crystal's structure and ground state.", "The gap in r²SCAN+rVV10 is typically 20 to 30% too narrow, by our tests.", "With spin–orbit coupling a gap in r²SCAN+rVV10 is usually too narrow, so it needn't be nearer the real one than the gap without."], "values": {"mean_charges_e": {"Na": 0.77, "Sr": 1.38, "Sb": -2.24}, "mean_basin_volumes_Å3": {"Na": 11.5, "Sr": 22.8, "Sb": 68.7}}, "structure": {"cell": {"a": 5.233, "c": 26.063}, "sites": [["Na", "6c", 0, 0, 0.1372], ["Na", "6c", 0, 0, 0.4066], ["Sr", "3a", 0, 0, 0], ["Sb", "6c", 0, 0, 0.2587]], "relaxed_in": "r²SCAN+rVV10", "starting_structure": "a calculated one from the Alexandria database"}, "ground_state": {"method": "r²SCAN+rVV10", "program": "our DFT code", "energy_above_hull_meV_per_atom": 29, "magnetic_order": "none"}, "run_times": {"this_property": ["Our DFT code, r²SCAN+rVV10 single point with Bader charges (7 atoms, 196 k-points): 21 s on 4 vCPUs (Intel Xeon)."]}}